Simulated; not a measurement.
{"formula": "Mg2IrPd", "space_group": "P4/mmm", "property": "plasma frequency and Fermi velocity", "method": {"name": "r²SCAN", "program": "The DFT code and BoltzTraP2 26.3.1", "known_error": "In our tests on 28 metals, its plasma frequencies missed the measured ones by 13% in the median and were mostly too high, most of all in the magnets Fe and FeSn, at 1.7 and 2.6 times the measured."}, "notes": ["BoltzTraP2 interpolated the bands from 315 irreducible k-points. The sums over the Fermi surface are at 300 K, without spin–orbit coupling. The plasma frequency is Drude's, unscreened. All electrons are taken to have one mean free path λ, which isn't calculated. Correlations that make electrons heavier are left out."], "structure": {"cell": {"a": 4.369, "c": 3.161}, "sites": [["Mg", "2e", 0, 0.5, 0.5], ["Ir", "1a", 0, 0, 0], ["Pd", "1c", 0.5, 0.5, 0]], "relaxed_in": "r²SCAN", "starting_structure": "a calculated one from the Alexandria database"}, "values": {"plasma_frequency_eV": 5.85, "rms_fermi_velocity_1e5_m_per_s": 8.33, "resistivity_times_mean_free_path_1e-16_ohm_m2": 12.5, "lowest_plasma_frequency_eV": 5.24, "highest_plasma_frequency_eV": 6.13, "resistivity_times_mean_free_path_along_best_axis_1e-16_ohm_m2": 11.5, "resistivity_times_mean_free_path_along_worst_axis_1e-16_ohm_m2": 15.4}, "ground_state": {"method": "r²SCAN", "program": "dft", "energy_above_hull_meV_per_atom": 18, "magnetic_order": "none"}, "notes_on_the_results": {"notes": ["The plasma frequency is 6.13 eV in the ab plane and 5.24 along c, with a root mean square of 5.85. On their own k-mesh, these sums have 0.28 states per eV and atom at the Fermi level.", "The resistivity times λ is 11.5 × 10⁻¹⁶ Ω m² in the ab plane and 15.4 along c, with a harmonic mean of 12.5."]}, "run_times": {"this_property": ["r²SCAN single point with band energies, 3 runs (4 atoms, 700 k-points): from 7 s (bands at 125 k-points) to 9 s (bands at 320 k-points) on 4 vCPUs (AMD EPYC), summing to 24 s.", "BoltzTraP2, band interpolation and Boltzmann transport, 2 runs (4 atoms, 4 bands): 8 s (125 irreducible k-points) and 9 s (315 irreducible k-points) on 4 vCPUs (AMD EPYC).", "Together these used 2.7 vCPU-minutes."]}}